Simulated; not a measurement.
{"formula": "NaCoZr2F11", "space_group": "C2/m", "property": "magnetic ground state among collinear orders", "method": {"name": "r²SCAN+U (U = 2.3 eV on Co)", "program": "dft", "known_error": "On oxides and halides with a U in our tests, it told rightly whether a magnet has a net moment or is an antiferromagnet in 158 of 184, missed measured ordered moments by 0.3 μB on average, and gave an order to 10 of 11 that really have none. Its competing phases and elements may have used one too. Put on one zero, their energies agreed within 0.13 meV per atom in nine of ten, but about one magnetic run in fifty ended in another state."}, "notes": ["The moments are spins alone, and a site's is that within a sphere whose radius is about 0.4 of its atom's shortest bond.", "In our tests on five chlorides and bromides, the gap in r²SCAN with a U was up to 1.5 eV too narrow. We have tested no fluoride, whose gap may be several eV too narrow."], "caution": "Some of these results are doubtful; see the notes after them.", "structure": {"cell": {"a": 9.134, "b": 6.704, "c": 7.792, "beta": 116.32}, "sites": [["Na", "2a", 0, 0, 0], ["Co", "2c", 0, 0, 0.5], ["Zr", "4i", 0.4943, 0, 0.7646], ["F", "2d", 0, 0.5, 0.5], ["F", "4g", 0, 0.328, 0], ["F", "4i", 0.2467, 0, 0.6502], ["F", "4i", 0.2672, 0, 0.1078], ["F", "8j", 0.0167, 0.2039, 0.3109]], "relaxed_in": "r²SCAN+U (U = 2.3 eV on Co)", "starting_structure": "a measured one from the Crystallography Open Database"}, "values": {"magnetic_order": "antiferromagnetic", "kind_of_order_is_decided_in_this_method": false, "net_moment_μB_per_formula_unit": 0.0, "site_moments_μB": {"Co": [2.66, -2.66]}, "list_of_orders": [{"order": "the ground state's order (spins opposed in half of the Co–Co pairs at 5.67 Å and all at 7.79 Å)", "energy_meV_per_magnetic_atom": -0.5}, {"order": "spins opposed in half of the Co–Co pairs at 5.67 Å and none at 7.79 Å", "energy_meV_per_magnetic_atom": -0.5}, {"order": "spins opposed in all of the Co–Co pairs at 5.67 Å and none at 7.79 Å", "energy_meV_per_magnetic_atom": 0.0}, {"order": "spins opposed in all of the Co–Co pairs at 5.67 Å and all at 7.79 Å", "energy_meV_per_magnetic_atom": 0.0}, {"order": "parallel spins", "energy_meV_per_magnetic_atom": 0}]}, "ground_state": {"method": "r²SCAN+U", "program": "dft", "energy_above_hull_meV_per_atom": 6}, "notes_on_the_results": {"notes": ["By their coarse meshes of k-points, the list's energies can be several meV off.", "The lowest orders that were compared lie within 1 meV per magnetic atom of each other, so in this method the crystal would order only below about 10 K, if at all, unless other pairs of spins couple more strongly.", "The magnetic order is undecided, since the lowest states are too close to rank with confidence. One of them has a net moment of 3.0 μB per formula unit, and the values are for another. Spins are opposed in half of the Co–Co pairs at 5.67 Å and in all at 6.70 Å. The spins form alternating (1 1 −1) layers, 4.9 Å apart.", "This is the lowest state found from seven collinear starts. The list's distances and energies, per Co, are from rougher runs with fewer k-points, on the structure relaxed from parallel spins. With the full k-points, and relaxed only where that promised a gain, this state lies 0.5 meV per Co below parallel spins. Relaxing this order promised next to no gain, so its structure is the one to which the parallel start relaxed. The gap depends on the order: in r²SCAN+U and on the same k-points, another state, with a net moment of 3.0 μB per formula unit, has a gap that is 0.06 eV narrower. The list leaves out further states, from 0.0 up.", "The electrons with a U may settle in several states, and this is the lowest that a search found in this cell."]}}